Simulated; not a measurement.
{"material": "amorphous SiO₂/largely crystalline HfO₂ with an oxide layer of 50% Al and 50% Na", "family": "dipole layers between amorphous silica and largely crystalline hafnia", "design": {"dopant": "Na", "codopant": "Al", "share": 50}, "added_cations_1e14_per_cm2": {"Al": 3.63, "Na": 3.63}, "method": "Learned potentials made this structure. NEP89 quenched the two films, and PET-MAD relaxed them, and then, with every mass set to 25 u, melted the middle of the stack at 5000 K, held it at 3200 K for 4.5 ps, cooled it to 1400 K in 9 ps and then to 100 K, and relaxed it. r²SCAN at 500 eV (PAW, Γ point, dipole correction) then relaxed it for up to 12 steps, towards 0.12 eV/Å. Atoms tagged 0 stayed where the potentials put them, and those tagged 2 moved as one body. The undoped stacks' and crystalline oxides' values were calculated beforehand in the DFT code, with the same PAW files. A threshold shift is the vacuum step of a blank, which is the same stack with a layer of HfO₂, less this stack's.", "check_against_measurements": "This method missed its check: for six elements, differences between mean shifts were 0.32 V off, where 0.25 was allowed and predicting no change gives 0.44. That supports a large change's direction, and not its size. The other quantities are unchecked. Measured with Al alone, in other stacks: +40 mV for each 10¹⁴/cm² (Suarez-Segovia et al., IEEE Electron Device Letters), and +0.12 V for 0.56 nm of its oxide (Zheng et al., IEEE Transactions on Electron Devices, 2022). No measured shift was compared for Na.", "limits": "There is no silicon channel, gate metal or fixed charge, and the layer was put at the interface by hand. The potentials have no explicit long-range electrostatics. PET-MAD's energies favour large dipoles more than r²SCAN's do, so it probably exaggerates differences between layers. The slab's free faces can set its gap. The melt's height is fixed by an assumed volume for each oxide, which the added thickness mostly repeats.", "note": "This is one small glass. Its step scatters from glass to glass by 0.6 to 1.2 V, depending on the layer, so only the mean of many is a prediction. A state's shares are as the DFT code divides it among the atoms, and another division would give other shares.", "zero_of_the_shifts": "The blank only adds HfO₂ to HfO₂, which should shift nothing, yet its vacuum step lies 0.26 ± 0.05 V from that of the stack with no layer, for an unknown cause. So the zero of these shifts is unsure by about that much, and those from the blank were mostly more negative than the measured ones.", "threshold_shift_of_all_cells_V": {"mean": -0.811, "standard_error": 0.077, "cells": 125, "mean_from_the_stack_with_no_layer": -0.545}, "r2SCAN": {"vacuum_step_hafnia_less_silica_eV": -0.577, "slab_gap_eV": 3.404, "highest_filled_state_shares": {"Si": 0.0, "O": 0.94, "Hf": 0.06, "Al": 0.0, "Na": 0.0}, "lowest_empty_state_shares": {"Si": 0.0, "O": 0.41, "Hf": 0.59, "Al": 0.0, "Na": 0.0}, "threshold_shift_V": -0.583, "largest_force_left_eV_per_angstrom": 0.281, "dopants": {"Al": {"effective_coordination_number": 4.38, "oxygen_bond_angstrom": 1.802, "share_of_its_oxygens_on_Si": 0.14, "share_of_its_oxygens_on_Hf": 0.86}, "Na": {"effective_coordination_number": 4.49, "oxygen_bond_angstrom": 2.44, "share_of_its_oxygens_on_Si": 0.56, "share_of_its_oxygens_on_Hf": 0.75}}, "Si_O_Si_bridges": 41, "oxygens_on_one_Si": 14, "O_O_bonds": 0}, "structure_from_the_learned_potentials": {"cell_angstrom": [10.5, 10.5, 29.0], "elements": "Si Si O O Si O Si O Si Si O O O O O O Si O O Si O O Si O O O O O Si O O O O Si O O Si Si O O Si O Si Si O O Si Si O O O O O O Si O O O O O O O Si O O Si O Si Si O O Si O O O O O O Hf O Hf O O O Hf O O O O O O O Hf O O Hf O O O Hf O Hf Hf Hf Hf O Hf O Hf Hf O Hf O O O O O Hf O O Hf Hf O O Hf Hf O O O O O O O O O Hf Hf O O O Hf O Hf Hf O O O Al Na Na Na Al O Al O O Al Na O O", "tags": "0101000011100001110111100100111111100110000111000101011000111001111011102221111221112111112212221111212212212112212121122121211112111222112111121111111111111111", "positions_angstrom": [[4.026, 0.804, 6.367], [9.11, 4.096, 11.03], [7.85, 9.579, 5.521], [7.396, 7.146, 10.083], [6.425, 9.243, 6.278], [7.815, 1.216, 8.735], [9.622, 6.257, 6.196], [5.628, 2.714, 9.014], [4.683, 7.796, 10.93], [2.871, 2.572, 10.936], [10.272, 3.362, 15.506], [0.784, 2.546, 5.676], [5.471, 4.987, 5.727], [0.204, 5.222, 5.496], [9.85, 6.064, 7.815], [4.898, 7.293, 9.377], [7.063, 2.25, 9.722], [1.802, 10.005, 9.805], [6.724, 6.075, 7.788], [6.245, 6.415, 9.25], [10.322, 4.562, 10.026], [3.54, 3.98, 10.408], [10.289, 4.957, 15.77], [9.876, 7.841, 5.849], [8.093, 5.905, 5.687], [5.724, 9.042, 11.075], [2.8, 4.302, 5.615], [1.184, 4.244, 7.689], [7.292, 8.511, 11.018], [4.029, 1.909, 11.816], [1.451, 6.396, 9.443], [2.346, 1.946, 9.551], [9.587, 2.919, 12.073], [4.741, 4.032, 9.291], [5.813, 5.029, 9.957], [3.598, 0.368, 7.9], [8.024, 10.09, 8.644], [1.736, 7.131, 10.863], [7.724, 7.987, 12.458], [4.524, 2.376, 6.211], [1.084, 0.961, 5.979], [5.212, 10.276, 5.894], [9.383, 9.387, 6.091], [0.849, 2.129, 15.522], [8.037, 3.516, 9.96], [3.097, 8.004, 10.931], [1.238, 4.073, 6.077], [2.177, 0.593, 8.689], [4.113, 4.438, 7.868], [0.076, 0.561, 11.563], [6.049, 7.687, 5.88], [1.789, 6.138, 12.152], [2.629, 0.649, 5.498], [8.185, 9.57, 10.17], [0.317, 1.938, 12.433], [6.734, 9.429, 7.881], [9.28, 9.691, 7.696], [1.032, 0.646, 7.567], [6.822, 1.601, 11.172], [1.631, 2.782, 11.946], [2.214, 10.208, 12.523], [10.432, 10.447, 5.398], [4.257, 4.004, 6.31], [2.541, 10.351, 15.359], [8.516, 5.266, 11.982], [1.181, 9.889, 11.298], [3.298, 8.278, 13.898], [0.467, 5.274, 8.709], [2.257, 9.515, 14.008], [0.066, 5.91, 14.526], [0.632, 8.325, 11.265], [6.55, 6.152, 6.194], [5.424, 9.767, 22.79], [7.89, 8.348, 21.448], [2.875, 9.891, 22.904], [1.159, 8.125, 17.227], [3.981, 6.581, 18.931], [0.047, 1.07, 20.854], [2.617, 6.338, 17.394], [10.398, 9.919, 22.947], [9.726, 1.344, 22.594], [4.06, 10.099, 18.474], [0.094, 8.231, 20.813], [8.813, 8.049, 17.042], [9.493, 4.682, 22.461], [6.319, 3.112, 18.624], [0.823, 5.137, 17.038], [9.243, 6.285, 19.046], [7.202, 2.781, 15.554], [0.202, 4.746, 20.884], [2.986, 6.548, 22.831], [7.914, 4.496, 21.277], [5.165, 1.331, 18.806], [0.49, 3.007, 22.74], [8.359, 6.374, 22.922], [6.646, 9.952, 21.221], [5.942, 4.142, 13.018], [7.038, 6.622, 14.785], [5.378, 4.762, 20.855], [6.855, 5.992, 12.95], [5.454, 1.292, 20.985], [2.437, 9.715, 17.285], [4.129, 8.23, 22.342], [1.819, 3.003, 21.215], [5.093, 8.27, 18.637], [2.642, 8.258, 20.928], [1.531, 9.954, 21.297], [9.237, 9.959, 18.636], [4.181, 1.044, 22.594], [10.427, 1.206, 18.708], [1.314, 6.38, 19.144], [9.551, 8.023, 22.499], [0.299, 6.434, 22.803], [5.184, 8.547, 20.681], [2.72, 4.796, 20.987], [9.227, 3.013, 18.287], [5.707, 1.734, 23.602], [5.317, 5.029, 18.834], [4.936, 1.708, 16.73], [8.577, 2.954, 23.303], [6.855, 6.322, 21.404], [10.417, 4.697, 18.86], [7.965, 0.864, 21.873], [3.547, 2.343, 18.763], [4.249, 4.931, 22.496], [7.657, 3.677, 17.148], [0.516, 1.515, 14.01], [6.426, 8.178, 17.149], [6.445, 6.688, 19.488], [3.406, 3.008, 22.665], [1.032, 2.898, 19.279], [6.591, 10.031, 19.107], [6.57, 5.393, 17.273], [5.478, 6.76, 22.778], [2.659, 1.14, 21.073], [1.613, 6.458, 21.233], [5.761, 2.176, 12.697], [2.316, 2.663, 15.858], [5.938, 4.287, 23.282], [3.81, 4.581, 17.455], [1.821, 6.851, 14.063], [1.344, 10.19, 19.045], [10.185, 7.999, 18.616], [6.767, 2.801, 22.363], [5.145, 6.727, 12.079], [5.825, 0.856, 14.094], [7.461, 0.186, 16.46], [6.341, 1.265, 15.693], [9.628, 9.772, 15.411], [9.725, 7.178, 12.717], [5.24, 8.334, 15.061], [7.703, 9.481, 17.672], [2.823, 5.967, 15.406], [7.541, 6.767, 16.518], [0.444, 1.038, 16.71], [3.661, 8.124, 17.016], [3.554, 2.879, 17.059], [3.814, 4.926, 12.506], [0.834, 8.664, 14.185], [8.838, 5.286, 16.425]]}, "structure_after_r2SCAN": {"cell_angstrom": [10.5, 10.5, 29.0], "elements": "Si Si O O Si O Si O Si Si O O O O O O Si O O Si O O Si O O O O O Si O O O O Si O O Si Si O O Si O Si Si O O Si Si O O O O O O Si O O O O O O O Si O O Si O Si Si O O Si O O O O O O Hf O Hf O O O Hf O O O O O O O Hf O O Hf O O O Hf O Hf Hf Hf Hf O Hf O Hf Hf O Hf O O O O O Hf O O Hf Hf O O Hf Hf O O O O O O O O O Hf Hf O O O Hf O Hf Hf O O O Al Na Na Na Al O Al O O Al Na O O", "tags": "0101000011100001110111100100111111100110000111000101011000111001111011102221111221112111112212221111212212212112212121122121211112111222112111121111111111111111", "positions_angstrom": [[4.026, 0.804, 6.367], [9.055, 4.053, 10.898], [7.85, 9.579, 5.521], [7.265, 7.14, 10.202], [6.425, 9.243, 6.278], [7.815, 1.216, 8.735], [9.622, 6.257, 6.196], [5.628, 2.714, 9.014], [4.568, 7.793, 10.841], [2.837, 2.557, 10.965], [9.669, 2.966, 15.087], [0.784, 2.546, 5.676], [5.471, 4.987, 5.727], [0.204, 5.222, 5.496], [9.85, 6.064, 7.815], [4.842, 7.299, 9.296], [7.04, 2.238, 9.713], [1.856, 9.903, 9.684], [6.724, 6.075, 7.788], [6.192, 6.421, 9.235], [10.317, 4.574, 10.008], [3.499, 3.963, 10.42], [9.782, 4.563, 15.377], [9.876, 7.841, 5.849], [8.093, 5.905, 5.687], [5.59, 9.056, 11.023], [2.8, 4.302, 5.615], [1.184, 4.244, 7.689], [7.17, 8.58, 11.053], [3.985, 1.916, 11.864], [1.506, 6.368, 9.322], [2.332, 1.913, 9.58], [9.48, 2.84, 11.89], [4.707, 4.011, 9.31], [5.767, 5.045, 9.965], [3.598, 0.368, 7.9], [8.024, 10.09, 8.644], [1.645, 7.102, 10.748], [7.646, 8.164, 12.51], [4.524, 2.376, 6.211], [1.084, 0.961, 5.979], [5.212, 10.276, 5.894], [9.383, 9.387, 6.091], [0.283, 1.742, 15.218], [8.007, 3.526, 9.797], [2.99, 7.966, 10.873], [1.238, 4.073, 6.077], [2.177, 0.593, 8.689], [4.113, 4.438, 7.868], [-0.003, 0.54, 11.164], [6.049, 7.687, 5.88], [1.517, 6.08, 11.995], [2.629, 0.649, 5.498], [8.114, 9.555, 10.164], [0.178, 1.813, 12.186], [6.734, 9.429, 7.881], [9.28, 9.691, 7.696], [1.032, 0.646, 7.567], [6.81, 1.624, 11.185], [1.534, 2.69, 11.915], [1.977, 10.07, 12.387], [10.432, 10.447, 5.398], [4.257, 4.004, 6.31], [2.061, 10.084, 15.187], [8.404, 5.194, 11.821], [1.058, 9.811, 11.076], [2.838, 8.022, 13.785], [0.467, 5.274, 8.709], [1.822, 9.286, 13.813], [-0.409, 5.59, 14.201], [0.482, 8.272, 10.97], [6.55, 6.152, 6.194], [4.879, 9.26, 22.383], [7.345, 7.841, 21.04], [2.33, 9.384, 22.496], [0.657, 7.591, 16.758], [3.504, 6.04, 18.565], [-0.49, 0.597, 20.449], [2.144, 5.824, 17.042], [9.852, 9.411, 22.539], [9.181, 0.837, 22.186], [3.547, 9.637, 18.136], [-0.446, 7.721, 20.412], [8.321, 7.645, 16.656], [8.948, 4.174, 22.054], [5.864, 2.594, 18.084], [0.318, 4.668, 16.638], [8.742, 5.859, 18.61], [6.487, 2.315, 14.936], [-0.355, 4.252, 20.465], [2.441, 6.041, 22.424], [7.369, 3.989, 20.87], [4.676, 0.839, 18.422], [-0.055, 2.5, 22.333], [7.814, 5.867, 22.514], [6.101, 9.445, 20.813], [5.775, 4.043, 12.856], [6.724, 6.412, 14.463], [4.85, 4.227, 20.441], [6.651, 5.784, 12.658], [4.909, 0.785, 20.578], [1.93, 9.201, 16.976], [3.584, 7.723, 21.935], [1.274, 2.496, 20.807], [4.584, 7.762, 18.249], [2.097, 7.75, 20.52], [0.986, 9.447, 20.89], [8.686, 9.507, 18.305], [3.636, 0.537, 22.187], [9.827, 0.768, 18.297], [0.806, 5.884, 18.742], [9.006, 7.516, 22.091], [-0.246, 5.927, 22.395], [4.668, 8.004, 20.289], [2.174, 4.288, 20.58], [8.655, 2.581, 17.832], [5.162, 1.227, 23.195], [4.839, 4.498, 18.418], [4.322, 1.218, 16.346], [8.032, 2.447, 22.895], [6.31, 5.815, 20.997], [9.862, 4.239, 18.446], [7.42, 0.357, 21.465], [3.116, 1.953, 18.478], [3.704, 4.424, 22.089], [7.134, 3.191, 16.584], [0.164, 1.184, 13.681], [5.938, 7.743, 16.788], [5.954, 6.153, 19.055], [2.86, 2.501, 22.258], [0.482, 2.41, 18.852], [6.06, 9.549, 18.737], [6.073, 4.893, 16.815], [4.933, 6.253, 22.371], [2.114, 0.632, 20.666], [1.068, 5.951, 20.826], [5.727, 1.998, 12.77], [1.71, 2.315, 15.619], [5.392, 3.78, 22.875], [3.334, 4.095, 17.043], [1.33, 6.627, 13.917], [0.756, 9.64, 18.636], [9.706, 7.572, 18.193], [6.221, 2.294, 21.956], [4.976, 6.737, 12.011], [5.409, 0.268, 13.722], [6.869, -0.167, 16.206], [5.708, 0.749, 15.346], [8.617, 8.963, 14.462], [9.526, 7.066, 12.202], [5.129, 8.313, 14.192], [7.202, 9.042, 17.322], [2.408, 5.532, 15.022], [7.06, 6.35, 16.208], [-0.205, 0.662, 16.341], [3.136, 7.625, 16.736], [2.997, 2.405, 16.752], [3.618, 4.871, 12.84], [0.368, 8.487, 13.846], [8.319, 4.857, 16.03]]}, "run_times": ["melt and quench of 2 cells with the learned potential PET-MAD, 64 runs (160 atoms): 2,497 to 6,176 s each on 4 vCPUs (AMD EPYC, Intel Xeon).", "r²SCAN relaxation, 125 runs (160 atoms): 102 to 936 s each on 16 vCPUs (AMD EPYC, Intel Xeon).", "HSE06 single point, 4 runs (160 atoms): 386 to 855 s each on 16 vCPUs (AMD EPYC, Intel Xeon)."]}